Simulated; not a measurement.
{"formula": "MgHgSe2", "space_group": "P3m1", "property": "effective masses", "method": {"name": "r²SCAN+rVV10 without spin–orbit coupling or phonons, as the bare bands' conductivity masses, averaged over each edge's carriers at 300 K", "program": "The DFT code and BoltzTraP2 26.3.1", "known_error": "In our tests against HSE06 with spin–orbit coupling, r²SCAN's mean masses were 8% off for the electrons of 12 semiconductors and 13% off for the holes of nine, which were mostly too light."}, "notes": ["A carrier's mass is the harmonic mean over directions.", "The distance to the next band is the least at one k-point, among the states within 0.1 eV of the edge.", "Spin–orbit coupling on its heavy atoms can change the masses markedly.", "Spin–orbit coupling splits a degenerate valence top, and can make the holes' density-of-states mass lighter.", "The remaining notes are on the crystal's structure and ground state.", "Without spin–orbit coupling, a narrow gap in r²SCAN+rVV10 of a compound of Sb, Te, Hg or Tl can be too wide as well as too narrow.", "With spin–orbit coupling a gap in r²SCAN+rVV10 is usually too narrow, so it needn't be nearer the real one than the gap without."], "caution": "The crystal's structure or ground state is in some doubt; see the notes after the results.", "values": {"electron_mass_mₑ": 0.094, "electron_masses_by_direction_mₑ": {"in the ab plane": 0.1, "along c": 0.083}, "electron_density_of_states_mass_mₑ": 0.087, "effective_density_of_conduction_states_at_300_K_per_cm3": 6.5e+17, "conduction_bottom_at": "Γ", "distance_to_the_next_conduction_band_eV": 3.81, "hole_mass_mₑ": 1.6, "hole_masses_by_direction_mₑ": {"in the ab plane": 1.8, "along c": 1.4}, "hole_density_of_states_mass_mₑ": 3.8, "effective_density_of_valence_states_at_300_K_per_cm3": 1.9e+20, "valence_top_at": "Γ", "distance_to_the_next_valence_band_eV": 0.0}, "structure": {"cell": {"a": 4.061, "c": 6.881}, "sites": [["Mg", "1a", 0, 0, 0], ["Hg", "1b", "1/3", "2/3", 0.4706], ["Se", "1b", "1/3", "2/3", 0.8377], ["Se", "1c", "2/3", "1/3", 0.2608]], "relaxed_in": "r²SCAN+rVV10", "starting_structure": "a calculated one from the Alexandria database"}, "ground_state": {"method": "r²SCAN+rVV10", "program": "dft", "energy_above_hull_meV_per_atom": 80, "magnetic_order": "none"}, "notes_on_the_results": {"notes": ["Two bands meet at the valence top, to within 5 meV.", "The remaining notes are on the crystal's structure and ground state.", "Another structure of this formula, one from Alexandria in space group Pmn2_1, lies 45 meV per atom below the crystal."]}, "run_times": {"this_property": ["r²SCAN+rVV10 single point with band energies, 5 runs (4 atoms, 288 k-points): from 14 s (bands at 320 k-points) to 27 s (bands at 249 k-points) on 4 vCPUs, summing to 1.7 min.", "BoltzTraP2, band interpolation and Boltzmann transport (4 atoms, 4 bands, 490 irreducible k-points): 10 s on 4 vCPUs (AMD EPYC).", "Together these used 7.5 vCPU-minutes."]}}